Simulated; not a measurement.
{"formula": "Zn2Sn2As3P", "space_group": "C2", "property": "surface energy and band edges", "of": {"face": "(0 0 1)", "termination": "half a plane of As, with Zn at 0.72 Å beneath it as cut"}, "method": {"name": "r²SCAN+rVV10 on a slab, with HSE06 for the band edges that are marked so", "program": "dft", "known_error": "In our tests on ten faces, ionisation energies were on average 0.4 eV off in HSE06 and 0.8 in r²SCAN, and up to 1.1 and 1.7 too low (MgO), and seven faces' affinities 0.3 and 0.4 eV off on average, and up to 0.9 and 1.2; the surface energy is untested."}, "notes": ["The cut leaves half of one plane on each side, and a face that ends in a whole plane can have very different values.", "The cut breaks 8.0 Zn–As (2.46 Å) and 2.7 Sn–As (2.61 Å) bonds per nm², for the two new faces together.", "The slab is bare and stoichiometric. A learned potential (PET-OMat) chose its cut and starting positions, from which r²SCAN+rVV10 relaxed it, with its middle held. A reconstruction may have been missed.", "The values leave out spin–orbit coupling."], "caution": "Some of these results are doubtful; see the notes after them.", "values": {"surface_energy_J_per_m2": 0.87, "ionisation_energy_eV": 4.8, "electron_affinity_eV": 4.22, "ionisation_energy_hse06_eV": 4.94, "electron_affinity_hse06_eV": 3.97, "gap_at_face_eV": 0.58, "tensile_surface_stress_averaged_over_directions_N_per_m": 1.4, "outer_atoms_move_out_from_slab_middle_A": {"As": -0.16}}, "structure": {"cell": {"a": 12.968, "b": 5.792, "c": 5.775, "beta": 116.44}, "sites": [["Zn", "4c", 0.1206, 0, 0.8604], ["Sn", "4c", 0.1244, 0.4877, 0.3776], ["As", "2a", 0, 0.7662, 0], ["As", "4c", 0.2499, 0.7416, 0.7769], ["P", "2b", 0, 0.2252, 0.5]], "relaxed_in": "r²SCAN+rVV10", "starting_structure": "a calculated one from the Open Quantum Materials Database", "slab": {"atoms": 64, "thickness_A": 20.7, "surface_cell": {"a": 5.79, "b": 12.97, "gamma": 90.0}}}, "ground_state": {"method": "r²SCAN+rVV10", "program": "dft", "energy_above_hull_meV_per_atom": 2, "magnetic_order": "none"}, "notes_on_the_results": {"notes": ["Relaxing forms new As–As bonds of 2.50 Å.", "It moves Zn atoms by up to 2.2 Å, so the values are of a face that has rearranged, and may no longer end as it was cut.", "Another cut of this face gives 0.96 J/m², as the mean of its two sides.", "The remaining notes are on the crystal's structure and ground state.", "At its size, the gap in r²SCAN+rVV10 is typically 20 to 40% too narrow, by our tests, and can be under half the real one."]}, "run_times": {"this_property": ["The learned potential PET-OMat, first guess at the structure, which DFT may not use (8 atoms): 10 s on 4 vCPUs (AMD EPYC).", "The learned potential PET-OMat, screening and relaxations of candidate slabs, 3 runs (at most 128 atoms): from 52 s (1 face) to 5.4 min (15 faces) on 16 vCPUs, summing to 7.7 min.", "r²SCAN+rVV10 single point, 23 runs: from 16 s (16 atoms, 84 k-points) to 8.1 min (64 atoms, 40 k-points, cell with vacuum) on 16 vCPUs (AMD EPYC), summing to 33 min.", "r²SCAN+rVV10 single point, 3 runs: from 22 s (8 atoms, 140 k-points) to 45 s (16 atoms, 105 k-points) on 4 vCPUs (AMD EPYC), summing to 90 s.", "r²SCAN+rVV10 relaxation in a fixed cell, 9 runs (cell with vacuum): from 51 s (24 atoms, 16 k-points, 7 steps) to 3.5 min (64 atoms, 12 k-points, 8 steps) on 16 vCPUs (AMD EPYC), summing to 16 min.", "r²SCAN+rVV10 single point with band energies, 3 runs (64 atoms, cell with vacuum): from 2.7 min (12 k-points, bands at 17 k-points) to 3.1 min (15 k-points, bands at 18 k-points) on 16 vCPUs (AMD EPYC), summing to 8.6 min.", "r²SCAN+rVV10 single point with band energies, 2 runs (8 atoms, bands at 1 k-point): 14 s (75 k-points) and 19 s (5×5×5 k-mesh) on 4 vCPUs (AMD EPYC).", "HSE06 single point with band energies (8 atoms, 75 k-points, bands at 3 k-points): 21 s on 16 vCPUs (AMD EPYC).", "HSE06 single point, 2 runs (cell with vacuum): 17 min (24 atoms, 12 k-points) and 98 min (48 atoms, 6 k-points) on 16 vCPUs (AMD EPYC).", "HSE06 single point, 2 runs (48 atoms, 6 k-points, cell with vacuum): 35 to 41 min each on 32 vCPUs (AMD EPYC).", "Together these used 89 vCPU-hours.", "These runs were for 5 cuts of its faces together."]}}